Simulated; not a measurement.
{"formula": "Sr4HgTl3", "space_group": "I4/mmm", "property": "plasma frequency and Fermi velocity", "method": {"name": "r²SCAN", "program": "The DFT code and BoltzTraP2 26.3.1", "known_error": "In our tests on 28 metals, its plasma frequencies missed the measured ones by 13% in the median and were mostly too high, most of all in the magnets Fe and FeSn, at 1.7 and 2.6 times the measured."}, "notes": ["BoltzTraP2 interpolated the bands from 1237 irreducible k-points. The sums over the Fermi surface are at 300 K, without spin–orbit coupling. The plasma frequency is Drude's, unscreened. All electrons are taken to have one mean free path λ, which isn't calculated. Correlations that make electrons heavier are left out."], "values": {"plasma_frequency_eV": 4.51, "rms_fermi_velocity_1e5_m_per_s": 6.61, "resistivity_times_mean_free_path_1e-16_ohm_m2": 17.4, "lowest_plasma_frequency_eV": 4.3, "highest_plasma_frequency_eV": 4.9, "resistivity_times_mean_free_path_along_best_axis_1e-16_ohm_m2": 15.6, "resistivity_times_mean_free_path_along_worst_axis_1e-16_ohm_m2": 18.5}, "structure": {"cell": {"a": 5.745, "c": 16.037}, "sites": [["Sr", "8g", 0, 0.5, 0.1224], ["Hg", "2a", 0, 0, 0], ["Tl", "2b", 0, 0, 0.5], ["Tl", "4e", 0, 0, 0.2513]], "relaxed_in": "r²SCAN", "starting_structure": "a calculated one from the Alexandria database"}, "ground_state": {"method": "r²SCAN", "program": "dft", "energy_above_hull_meV_per_atom": 0, "magnetic_order": "none"}, "notes_on_the_results": {"notes": ["The plasma frequency is 4.30 eV in the ab plane and 4.90 along c, with a root mean square of 4.51. On their own k-mesh, these sums have 0.59 states per eV and atom at the Fermi level.", "The resistivity times λ is 18.5 × 10⁻¹⁶ Ω m² in the ab plane and 15.6 along c, with a harmonic mean of 17.4."]}, "run_times": {"this_property": ["r²SCAN single point with band energies (8 atoms, 200 k-points, bands at 34 k-points): 21 s on 4 vCPUs (Intel Xeon).", "r²SCAN single point with band energies, 8 runs (8 atoms, 200 k-points): from 11 s (bands at 320 k-points) to 42 s (bands at 1,237 k-points) on 16 vCPUs, summing to 2.9 min.", "BoltzTraP2, band interpolation and Boltzmann transport, 5 runs (8 atoms, 7 bands): from 4 s (34 irreducible k-points) to 11 s (1,237 irreducible k-points) on 4 vCPUs (AMD EPYC), summing to 34 s.", "Together these used 50 vCPU-minutes."]}}